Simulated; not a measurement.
{"formula": "Cr2Ni5Rh2", "space_group": "P-1", "property": "Bader charges", "method": {"name": "r²SCAN, with Bader's analysis of the density", "program": "our DFT code", "known_error": "In our tests on over 100 crystals, our DFT code's and VASP's mean charges of an element differed by 0.01 e in the median, and by about 0.3 e at most, in perchlorates, where our DFT code's match a calculation with all the electrons."}, "notes": ["Sites are numbered by element in the order of the structure's list, and are given only where an element's atoms differ by 0.05 e or more.", "A Bader charge is not an oxidation state: in a salt it's usually smaller, and in an alloy it also counts how the atoms share the space.", "Our own script averages the atoms' charges, and gives any maximum of the density on a bond between two like atoms of a non-metal or metalloid to those atoms.", "Electrons between the atoms, as in an electride, count as an atom's unless the density has a maximum there.", "The remaining notes are on the crystal's structure and ground state.", "r²SCAN puts the magnetic metals Cr, Fe and Co too low in energy beside many of their compounds, so one that has been made can seem unstable, most of all where that element is among its competing phases.", "r²SCAN can give a metal moments that are too large, or that the real one lacks, and can choose the wrong order."], "caution": "The crystal's structure or ground state is in some doubt; see the notes after the results.", "values": {"mean_charges_e": {"Cr": 0.82, "Ni": -0.12, "Rh": -0.52}, "charges_of_unlike_sites_e": {"Ni1": -0.21, "Ni2": -0.09, "Ni3": -0.11}, "mean_basin_volumes_Å3": {"Cr": 10.0, "Ni": 11.3, "Rh": 15.1}}, "structure": {"cell": {"a": 4.427, "b": 4.439, "c": 5.706, "alpha": 75.27, "beta": 82.67, "gamma": 80.73}, "sites": [["Cr", "2i", 0.1116, 0.5593, 0.7782], ["Ni", "1a", 0, 0, 0], ["Ni", "2i", 0.2262, 0.1029, 0.5528], ["Ni", "2i", 0.4427, 0.2146, 0.1138], ["Rh", "2i", 0.3298, 0.6686, 0.3237]], "relaxed_in": "r²SCAN", "starting_structure": "a calculated one from the Alexandria database"}, "ground_state": {"method": "r²SCAN", "program": "our DFT code", "energy_above_hull_meV_per_atom": 87, "magnetic_order": "ferrimagnetic", "kind_of_order_is_decided_in_this_method": false}, "notes_on_the_results": {"notes": ["The remaining notes are on the crystal's structure and ground state.", "The magnetic order is undecided, since the lowest states are too close to rank with confidence.", "In its magnetic order, a distortion shifts atoms by up to 0.01 Å, which is averaged out in the structure that is given."]}, "run_times": {"this_property": ["Our DFT code, r²SCAN single point with Bader charges (18 atoms, 480 k-points, spin-polarised): 11 min on 16 vCPUs (Intel Xeon)."]}}